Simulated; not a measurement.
{"formula": "Ba3B2S6", "space_group": "C2/m", "property": "orbital make-up of the electronic states", "method": {"name": "r²SCAN+rVV10, with Löwdin's projections of the states", "program": "our DFT code", "known_error": "In our tests on 61 crystals, our DFT code and VASP agreed within 0.05 eV on a centre and 1 point on a share nine times in ten, but another choice of orbitals often changes a share by 10 to 60% of itself, and typically moves a centre by 0.1 eV, or by 0.3 for an early metal's d and 0.7 for a metal's p."}, "notes": ["Our DFT code projects the states on free atoms' orbitals, made orthogonal by Löwdin's method, and our own script averages over energy, so counts and shares are approximate.", "A shell's centre is the mean energy of the middle 80% of its filled states, over all its element's atoms, and its marks are the means around their 10% and 90% points. Its count includes its share of the bonds, so a formally empty shell has one too.", "Energies are from the valence-band top, and states are counted down to −17 eV. A shell may have gaps between its marks, so its centre is a mean and needn't be a level. Weight in a distant band can pull a mark far out, and the centre too.", "The shares of the highest filled and the lowest empty state are means over any states that are degenerate with them. Those within 0.3 eV can differ, since a flatter band nearby can outweigh that state.", "The rest of the states lies in shells that aren't named, such as most elements' outer s, or in no orbital, as between the atoms. Most metals' empty p shells aren't projected on, so their neighbours' counts and shares take in part of that weight.", "The empty d shell of Ba is projected on for the shares, and not for the counts.", "The d shell of Ba is wide enough to take in part of the neighbours' states, so its weight in the filled states can be too high.", "These states are calculated without spin–orbit coupling, which would split Ba 5p.", "The remaining notes are on the crystal's structure and ground state.", "The gap in r²SCAN+rVV10 is typically 20 to 30% too narrow, by our tests."], "caution": "The crystal's structure or ground state is in some doubt; see the notes after the results.", "values": {"filled_shells": {"Ba 5p": {"electrons_per_atom": 6.0, "centre_eV": -12.28, "lower_mark_eV": -13.1, "upper_mark_eV": -11.5}, "B 2p": {"electrons_per_atom": 2.3, "centre_eV": null, "lower_mark_eV": null, "upper_mark_eV": -2.8}, "S 3p": {"electrons_per_atom": 4.9, "centre_eV": -2.13, "lower_mark_eV": -4.9, "upper_mark_eV": -0.7}}, "shares_within_0.3_eV_of_the_valence_band_top_percent": {"S 3p": 92, "Ba 5d": 6, "B 2p": 1, "the rest": 2}, "shares_within_0.3_eV_of_the_conduction_band_bottom_percent": {"Ba 5d": 40, "B 2p": 32, "S 3p": 17, "the rest": 12}, "shares_of_the_highest_filled_state_percent": {"S 3p": 96, "Ba 5d": 2, "the rest": 2}, "shares_of_the_lowest_empty_state_percent": {"Ba 5d": 47, "B 2p": 29, "S 3p": 16, "the rest": 8}}, "structure": {"cell": {"a": 7.243, "b": 6.671, "c": 12.168, "beta": 101.53}, "sites": [["Ba", "2a", 0, 0, 0], ["Ba", "4i", 0.1754, 0, 0.3542], ["B", "4i", 0.2562, 0, 0.7626], ["S", "4i", 0.3041, 0, 0.6179], ["S", "8j", 0.2023, 0.2325, 0.8254]], "relaxed_in": "r²SCAN+rVV10", "starting_structure": "a calculated one from the Alexandria database"}, "ground_state": {"method": "r²SCAN+rVV10", "program": "our DFT code", "energy_above_hull_meV_per_atom": 64, "magnetic_order": "none"}, "notes_on_the_results": {"notes": ["Part of B 2p lies far down, among the s bands, which pull its lower mark down to −12.8 eV, and can pull its centre too, which comes out at −6.43 eV, so neither is given as a value.", "The highest energy at which Ba 5p holds most of the states is −11.22 eV, and the next band begins 5.05 eV above that.", "The remaining notes are on the crystal's structure and ground state.", "Another structure of this formula, one built by analogy with a form of Sr₃B₂S₆, in space group C2/c, lies 53 meV per atom below the crystal."]}, "run_times": {"this_property": ["Our DFT code, r²SCAN+rVV10 single point with density of states, 2 runs (11 atoms, 75 k-points, 720-point k-mesh for the density of states): 21 to 25 s each on 16 vCPUs (AMD EPYC).", "Of these, the runs added for the analysis of the shells (methods run: r²SCAN+rVV10) used 6.7 vCPU-minutes.", "Of these, the runs added for the analysis of the band edges (methods run: r²SCAN+rVV10) used 5.6 vCPU-minutes.", "A calculation may also rest on runs that weren't added for it."]}}